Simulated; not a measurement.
{"formula": "BaMg5As4", "space_group": "P-3m1", "property": "point defect", "of": {"defect": "Mg on Ba's site"}, "method": {"name": "DD-RSH-CAM supercell at one k-point, with the atoms held where r²SCAN left them after a search in PBEsol, and corrected for its size", "program": "VASP 6.6.1, with our DFT code for the band gap and the permittivities, and pydefect 0.10.1 for the correction"}, "notes": ["Charges from +2 to −2 were calculated, in a supercell of 70 atoms whose images lie 11.6 Å apart. There, at one mean-value k-point, away from Γ, VASP relaxed 18 defect structures with PBEsol, and then, with r²SCAN, the best at each charge that the defect held. A relaxation stops, often at its first step in the second functional, once it is predicted to gain under 4 meV more in the first or 8 meV in the second, and that gain is counted. One that runs out of steps may have up to 50 meV left. The size correction (after Kumagai and Oba) uses a static permittivity of 19.5 to 19.7 by axis.", "An electron that might trap itself beside it wasn't sought. Only the nearest neighbours are listed, so longer bonds may be left out.", "The remaining notes are on the crystal's structure and ground state.", "The gap in r²SCAN is typically 20 to 30% too narrow, by our tests."], "values": {"host_band_gap_eV": 1.48, "stable_charges": [0], "transition_levels": []}, "structure": {"cell": {"a": 4.373, "c": 14.499}, "sites": [["Ba", "1a", 0, 0, 0], ["Mg", "1b", 0, 0, 0.5], ["Mg", "2d", "1/3", "2/3", 0.2051], ["Mg", "2d", "1/3", "2/3", 0.6627], ["As", "2d", "1/3", "2/3", 0.3931], ["As", "2d", "1/3", "2/3", 0.8507]], "relaxed_in": "r²SCAN", "starting_structure": "a calculated one, made by putting other elements into a structure from the Materials Project or the Crystallography Open Database and relaxing it with the learned potential PET-OMat"}, "ground_state": {"method": "r²SCAN", "program": "our DFT code", "energy_above_hull_meV_per_atom": 27, "magnetic_order": "none"}, "notes_on_the_results": {"notes": ["VASP then ran DD-RSH-CAM on one of the defect's structures and on the perfect cell, with the atoms held. Those are the states that were stable in r²SCAN or might become so, and the hybrid hasn't tested any other charge. The valence-band top is the perfect cell's highest level, moved by r²SCAN's step from its k-point to the true top, and the gap of 1.5 eV is DD-RSH-CAM's by our DFT code. DD-RSH-CAM's share of exact exchange falls from 100% at short range to 12% at long range, which is the inverse of the crystal's electronic permittivity, and is half way between at 0.4 Å.", "The defect is neutral at every Fermi level, with no level found in the gap. No positive state was found to be stable in the gap. No negative state was found to be stable in the gap.", "Counting from the valence-band top, the study from r²SCAN's energies, in HSE06's gap of 1.4 eV, has no level in the gap.", "At a charge of 0, it has 3 As at 2.66 Å and 3 Mg at 3.26 Å, where Ba had 6 As at 3.33 Å and 6 Mg at 3.90 Å (of which 3 Mg are now 4.68 Å away and 3 As are now 4.06 to 4.08 Å away), and lies 1.0 Å off the site."], "on_the_method": {"known_error": "This sort of defect wasn't checked systematically, but donors' levels deeper than 0.1 eV were 0.4 eV from measured ones on average, and anion vacancies' 0.2 eV."}}, "run_times": {"this_property": ["Our DFT code, r²SCAN DFPT permittivity and Born charges with their ground state (10 atoms, 72 k-points, 300-point k-mesh for the density and further k-points of its own for the field's response): 36 s on 16 vCPUs (AMD EPYC).", "Our DFT code, RPA@r²SCAN dielectric matrix at one q-point with its ground state (10 atoms, 4 k-points, 1,002 empty bands, 150 eV screening cutoff): 27 s on 16 vCPUs (AMD EPYC).", "Our DFT code, DD-RSH-CAM single point (10 atoms, 72 k-points): 38 s on 16 vCPUs (Intel Xeon).", "Our DFT code, DD-RSH-CAM's screened stand-in single point with band energies (10 atoms, 72 k-points, bands at 1 k-point): 56 s on 16 vCPUs (AMD EPYC).", "Our DFT code, r²SCAN single point (10 atoms, 54 k-points): 6 s on 4 vCPUs (AMD EPYC).", "Our DFT code, HSE06 single point with band energies (10 atoms, 72 k-points, bands at 1 k-point): 47 s on 16 vCPUs (AMD EPYC).", "Our DFT code, r²SCAN single point with band energies (10 atoms, 98 k-points, bands at 4 k-points): 7 s on 4 vCPUs (AMD EPYC).", "Our DFT code, r²SCAN DFPT Γ-point phonons, permittivity and Born charges with their ground state (10 atoms, 72 k-points, 300-point k-mesh for the density and further k-points of its own for the field's response): 47 s on 16 vCPUs (AMD EPYC).", "pydefect, finite-size charge corrections, 19 runs: 2 to 3 s each on 4 vCPUs (Intel Xeon), summing to 43 s.", "Its runs, timed or not, include those on the perfect crystal, and the semilocal search for the defect's structures."]}}